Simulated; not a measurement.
{"formula": "HgCd3Cl8", "space_group": "R-3m", "property": "point defect", "of": {"defect": "In on Cd's site"}, "method": {"name": "HSE06 supercell at one k-point, with the atoms held where r²SCAN+rVV10 left them after a search in PBEsol, and corrected for its size", "program": "VASP 6.6.1, with our DFT code for the band gap and the permittivities, and pydefect 0.10.1 for the correction"}, "notes": ["Charges from +1 to −1 were calculated, in a supercell of 48 atoms whose images lie 10.6 Å apart. There, at one mean-value k-point, away from Γ, VASP relaxed eleven defect structures with PBEsol, and then, with r²SCAN+rVV10, the best at each charge that the defect held. A relaxation stops, often at its first step in the second functional, once it is predicted to gain under 4 meV more in the first or 8 meV in the second, and that gain is counted. One that runs out of steps may have up to 50 meV left. The size correction (after Kumagai and Oba) uses a static permittivity of 4.0 to 8.5 by axis.", "Only the nearest neighbours are listed, so longer bonds may be left out.", "The remaining notes are on the crystal's structure and ground state.", "The gap of a halide in r²SCAN+rVV10 is typically 25 to 35% too narrow, by our tests."], "caution": "Some of these results are doubtful; see the notes after them.", "values": {"host_band_gap_eV": 3.78, "stable_charges": null, "transition_levels": [{"charges": "+1/0", "above_valence_band_eV": null, "below_conduction_band_eV": null}, {"charges": "0/-1", "above_valence_band_eV": null, "below_conduction_band_eV": null}]}, "structure": {"cell": {"a": 7.7, "c": 17.432}, "sites": [["Hg", "3a", 0, 0, 0], ["Cd", "9e", 0.5, 0, 0], ["Cl", "6c", 0, 0, 0.2511], ["Cl", "18h", 0.1641, 0.8359, 0.5838]], "relaxed_in": "r²SCAN+rVV10", "starting_structure": "a calculated one from the Alexandria database"}, "ground_state": {"method": "r²SCAN+rVV10", "program": "our DFT code", "energy_above_hull_meV_per_atom": 8, "magnetic_order": "none"}, "notes_on_the_results": {"notes": ["VASP then ran HSE06 on four of the defect's structures and on the perfect cell, with the atoms held. Those are the states that were stable in r²SCAN or might become so, and the hybrid hasn't tested any other charge. The valence-band top is the perfect cell's highest level, moved by r²SCAN's step from its k-point to the true top, and the gap of 3.8 eV is HSE06's by our DFT code. These values leave out spin–orbit coupling, which narrows the ground state's gap by 0.04 eV.", "As the Fermi level rises through the gap, the defect's charge seems to go from +1 to 0, then −1. (+1/0) isn't settled: at a charge of 0, the study in r²SCAN, with self-interaction taken out, traps its electron, and the hybrid binds it less than that study does, and by under 0.6 eV if at all, on a structure from that study. Whatever that state's energy, the charges +1 and −1 cross 3.36 eV above the valence-band top and 0.42 eV below the conduction-band bottom, so the donor level is at least that deep. (0/−1) isn't settled: at a charge of 0, the study in r²SCAN, with self-interaction taken out, traps its electron, and the hybrid binds it less than that study does, and by under 0.6 eV if at all, on a structure from that study. The charge of −1 may not be stable at all, since the state at a charge of 0 may lie lower.", "Counting from the valence-band top, the study from r²SCAN+rVV10's energies, in the same gap, has (+1/0) at 2.71 eV. That study's energy at a charge of 0 isn't plain r²SCAN's, whose self-interaction tends to spread a carrier. The trapped electron's energy is taken from its orbital, as calculated in the same structure without that carrier. Not all of that study's levels are settled.", "At a charge of +1, it has 6 Cl at 2.53 Å, where Cd had 6 Cl at 2.64 Å. At a charge of −1, it has 6 Cl at 3.02 Å, where Cd had 6 Cl at 2.64 Å.", "With self-interaction taken out, the study in r²SCAN traps an electron 1.07 eV from the conduction-band bottom, at a charge of 0. Methods can differ by half an eV or more on such a carrier, even on one structure.", "These further numbers aren't settled. A state at a charge of 0 isn't counted, since a carrier is bound less than in r²SCAN with its self-interaction taken out. If it is counted, then by HSE06's own states, at +1, 0 and −1, (+1/0) lies 0.45 eV below the conduction-band bottom, and (0/−1) lies 0.38 eV below the conduction-band bottom.", "No starting structure put a second electron into the first one's distortion, so a state with two may lie lower than any here, which would deepen its level or add one.", "HSE06 often makes so wide a gap too narrow, by a few tenths of an eV or, in the widest, by over 2 eV, so levels may lie further from one edge or both than is given, and one just inside the true gap may be missed."], "on_the_method": {"known_error": "Twenty donors' levels were 0.13 eV from measured ones on average, but the eight deeper than 0.1 eV were 0.3 off and the worst 1.2."}}, "run_times": {"this_property": ["Our DFT code, r²SCAN single point, 2 runs (12 atoms): 9 s (50 k-points) and 17 s (5×5×5 k-mesh) on 4 vCPUs (Intel Xeon).", "Our DFT code, r²SCAN single point with band energies, 3 runs (12 atoms): from 5 s (50 k-points, bands at 4 k-points) to 10 s (50 k-points, bands at 49 k-points) on 4 vCPUs, summing to 23 s.", "Our DFT code, HSE06 single point with band energies (12 atoms, 50 k-points, bands at 1 k-point): 35 s on 16 vCPUs (AMD EPYC).", "Our DFT code, r²SCAN DFPT Γ-point phonons, permittivity and Born charges with their ground state (12 atoms, 4×4×4 k-mesh, further k-points of its own for the field's response): 29 s on 16 vCPUs (AMD EPYC).", "pydefect, finite-size charge corrections, 18 runs: 2 to 5 s each on 4 vCPUs, summing to 44 s.", "Its runs, timed or not, include those on the perfect crystal, and the semilocal search for the defect's structures."]}}